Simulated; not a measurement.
{"formula": "CaCO3", "space_group": "R-3c", "property": "phonon spectrum", "method": {"name": "harmonic phonons by finite displacements in r²SCAN", "program": "The DFT code for the forces and phonopy 4.13 for the interpolation, with our own scripts for the force constants and sums", "known_error": "In our tests of r²SCAN on insulators without moments, the highest optical frequency at Γ, without any longitudinal shift, was typically 1.3% from the measured one (91 crystals) and the entropy at 298 K 1.2% (62), with nine in ten within about 6 and 4%, but one soft polar mode was 30% too low."}, "notes": ["The force constants are from frozen waves at 8 distinct wavevectors, on a superlattice that is at least 16 Å across.", "The LO–TO splitting is from Born charges and ε∞ found by perturbation theory with r²SCAN.", "The optical frequencies at Γ are without the shift of the longitudinal modes.", "The sums over the modes are given whether or not the crystal survives to each temperature, and leave out anharmonicity and thermal expansion.", "An instability between the calculated wavevectors could be missed, as could a weak one to a uniform strain.", "The Debye temperature is that of a Debye spectrum with the same mean frequency, and can lie far from the usual one, which rests on the sound waves.", "The dispersion's lines are in the reciprocal axes of the conventional cell, and run from Γ up to the wave that doubles the primitive cell. A point with * is interpolated, which is least sure for the lowest branches, and can make a real mode imaginary. At ζ = 0 the longitudinal modes have their shift for that direction.", "Wavevectors q are in the reciprocal axes of the conventional cell.", "The remaining notes are on the crystal's structure and ground state.", "The gap in r²SCAN is typically 20 to 30% too narrow, by our tests."], "values": {"has_imaginary_modes": false, "highest_frequency_cm-1": 1560, "optical_frequencies_at_gamma_cm-1": [97, 101, 101, 160, 160, 177, 224, 224, 285, 285, 290, 297, 297, 307, 317, 708, 708, 709, 709, 859, 865, 1094, 1095, 1412, 1412, 1444, 1444], "highest_longitudinal_frequency_at_gamma_cm-1": 1560, "frequencies_at_zone_boundary_cm-1": {"q = (0, 1/2, 1)": [40, 90, 96, 120, 130, 140, 156, 179, 193, 223, 234, 261, 290, 292, 298, 309, 311, 329, 700, 701, 708, 711, 861, 862, 1095, 1095, 1432, 1448, 1465, 1531], "q = (1/2, 0, 1/2)": [75, 75, 129, 129, 153, 153, 180, 180, 189, 189, 219, 219, 295, 295, 303, 303, 317, 317, 701, 701, 710, 710, 862, 862, 1095, 1095, 1445, 1445, 1505, 1505], "q = (0, 0, 3/2)": [95, 95, 95, 95, 144, 144, 181, 181, 181, 181, 184, 184, 294, 294, 294, 294, 381, 381, 709, 709, 709, 709, 870, 870, 1094, 1094, 1427, 1427, 1427, 1427]}, "dispersion_cm-1": {"(ζ, 0, 0)": {"ζ = 0": [0, 0, 0, 97, 101, 117, 160, 160, 177, 224, 237, 285, 285, 290, 297, 307, 317, 386, 708, 709, 709, 710, 859, 865, 1094, 1095, 1412, 1444, 1444, 1560], "ζ = 3/4": [65, 71, 103, 104, 127, 155, 168, 169, 187, 192, 213, 266, 284, 287, 305, 305, 335, 343, 705, 705, 709, 710, 864, 864, 1095, 1095, 1432, 1440, 1473, 1477], "ζ = 3/2": [40, 90, 96, 120, 130, 140, 156, 179, 193, 223, 234, 261, 290, 292, 298, 309, 311, 329, 700, 701, 708, 711, 861, 862, 1095, 1095, 1432, 1448, 1465, 1531]}, "(ζ, ζ, 0)": {"ζ = 0": [0, 0, 0, 97, 101, 117, 160, 160, 177, 224, 237, 285, 285, 290, 297, 307, 317, 386, 708, 709, 709, 710, 859, 865, 1094, 1095, 1412, 1444, 1444, 1560], "ζ = 1/3*": [65, 82, 121, 125, 129, 150, 173, 191, 195, 210, 238, 248, 281, 287, 298, 305, 313, 314, 702, 703, 706, 707, 862, 862, 1095, 1095, 1445, 1449, 1501, 1507], "ζ = 1/2": [40, 90, 96, 120, 130, 140, 156, 179, 193, 223, 234, 261, 290, 292, 298, 309, 311, 329, 700, 701, 708, 711, 861, 862, 1095, 1095, 1432, 1448, 1465, 1531]}, "(0, 0, ζ)": {"ζ = 0": [0, 0, 0, 101, 101, 132, 160, 160, 177, 224, 224, 285, 285, 290, 297, 297, 317, 410, 708, 708, 709, 709, 865, 875, 1094, 1095, 1412, 1412, 1444, 1444], "ζ = 3/4*": [50, 50, 84, 107, 107, 145, 161, 161, 169, 210, 210, 245, 288, 288, 297, 297, 350, 402, 708, 708, 709, 709, 866, 874, 1094, 1094, 1416, 1416, 1439, 1439], "ζ = 3/2": [95, 95, 95, 95, 144, 144, 181, 181, 181, 181, 184, 184, 294, 294, 294, 294, 381, 381, 709, 709, 709, 709, 870, 870, 1094, 1094, 1427, 1427, 1427, 1427]}}, "density_of_states": {"bin_width_cm-1": 100, "percent_of_modes": [8, 23, 17, 12, 0, 0, 0, 13, 7, 0, 7, 0, 0, 0, 11, 3]}, "mean_frequency_cm-1": 543, "mean_frequency_by_element_cm-1": {"Ca": 215, "C": 1010, "O": 497}, "debye_temperature_of_the_mean_frequency_K": 1042, "widest_gap_cm-1": 316, "branch_groups": [{"branches": 18, "range_cm-1": [0, 410], "kinetic_energy_percent": {"O": 60, "Ca": 33}}, {"branches": 4, "range_cm-1": [700, 711], "kinetic_energy_percent": {"O": 92}}, {"branches": 2, "range_cm-1": [859, 875], "kinetic_energy_percent": {"C": 78, "O": 22}}, {"branches": 2, "range_cm-1": [1094, 1096], "kinetic_energy_percent": {"O": 100}}, {"branches": 4, "range_cm-1": [1412, 1560], "kinetic_energy_percent": {"C": 73, "O": 27}}], "zero_point_energy_meV_per_atom": 101.0, "vibrational_free_energy_meV_per_atom": {"50 K": 101, "100 K": 99, "200 K": 90, "298 K": 74, "600 K": -4, "1000 K": -157}, "vibrational_entropy_J_per_K_mol_atoms": {"50 K": 1.4, "100 K": 5.1, "200 K": 12.4, "298 K": 18.1, "600 K": 31.0, "1000 K": 42.2}, "isochoric_heat_capacity_J_per_K_mol_atoms": {"50 K": 3.1, "100 K": 7.9, "200 K": 13.0, "298 K": 15.9, "600 K": 20.7, "1000 K": 23.0}, "isochoric_specific_heat_at_298_K_J_per_g_K": 0.792, "mean_on_site_force_constant_N_per_m": {"Ca": 132, "C": 899, "O": 388}, "rms_displacement_along_one_axis_at_298_K_Å": {"Ca": 0.097, "C": 0.093, "O": 0.124}, "rms_displacement_along_one_axis_at_0_K_Å": {"Ca": 0.05, "C": 0.054, "O": 0.067}, "rms_displacement_by_axis_at_298_K_Å": {"Ca": {"c": 0.095, "perpendicular to c": 0.098}, "C": {"c": 0.102, "perpendicular to c": 0.089}, "O": {"c": 0.138, "perpendicular to c": 0.116}}}, "measured": ["The measured heat capacity is 16.7 J/(K·mol of atoms), at 298 K, from a thermochemical table (quoted by the CRC Handbook of Chemistry and Physics, 2000).", "The measured standard entropy is 18.34 J/(K·mol of atoms), at 298 K, from a thermochemical table (quoted by the CRC Handbook of Chemistry and Physics, 2000).", "The measured highest Raman-active phonon that isn't an LO mode is 1440 cm⁻¹, by Raman spectroscopy, on a powder (Kim et al., RSC Advances, 2023).", "A measured heat capacity is at constant pressure, and so tends to lie above one at constant volume. It also includes any share of the spins and of the conduction electrons.", "A measured entropy includes any share of the spins and of the conduction electrons, and what expansion adds, which a value at a fixed volume leaves out.", "A measured frequency includes anharmonicity, which a harmonic one leaves out, and a mode that the measurement doesn't see can lie higher.", "Measured: Debye temperature 487 K (from elastic constants).", "Measured: Debye temperature 494.5 K (calcite, single crystal, 298 K, from elastic constants, Hill average from single-crystal elastic constants, ultrasonic pulse).", "Measured: Debye temperature 495 K (298 K, from elastic constants, sound velocities).", "Measured: heat capacity 85 J/(mol K).", "Measured: heat capacity 82 J/(mol K), or 16.4 J/(K·mol of atoms) (298 K).", "Measured: heat capacity 79.5 J/(mol K), or 15.9 J/(K·mol of atoms) (calcite, 273 K).", "Measured on CaCO3 (calcite, R-3c): highest zone-centre phonon 1440 cm⁻¹ (powder, film, micro-Raman).", "Measured: standard entropy 91.7 J/(mol K), or 18.3 J/(K·mol of atoms) (calcite, single crystal, 298 K).", "Measured: standard entropy 92.9 J/(mol K) (limestone (calcite), 298.15 K)."], "structure": {"cell": {"a": 5.004, "c": 16.967}, "sites": [["Ca", "6b", 0, 0, 0], ["C", "6a", 0, 0, 0.25], ["O", "18e", 0.2571, 0, 0.25]], "relaxed_in": "r²SCAN", "starting_structure": "a measured one from the Crystallography Open Database"}, "ground_state": {"method": "r²SCAN", "program": "dft", "energy_above_hull_meV_per_atom": 0, "magnetic_order": "none"}, "notes_on_the_results": {"notes": ["The zone's boundary is listed only where a wave doubles the cell. The softest mode there has 54% of its kinetic energy on Ca and 45% on O, and moves the atoms mostly perpendicular to c."]}, "run_times": {"this_property": ["r²SCAN single point, 9 runs (10 atoms, 128 k-points): 9 to 19 s each on 4 vCPUs (AMD EPYC), summing to 2.4 min.", "r²SCAN single point, 54 runs: from 8 s (20 atoms, 64 k-points) to 26 s (40 atoms, 32 k-points) on 16 vCPUs (AMD EPYC), summing to 12 min.", "r²SCAN DFPT permittivity and Born charges with their ground state (10 atoms, 108 k-points, further k-points of its own for the field's response): 6 s on 16 vCPUs (AMD EPYC).", "phonopy, phonon spectrum and thermal properties from given force constants (10 atoms): 3 s on 4 vCPUs (Intel Xeon).", "phonopy, phonon density of states from given force constants (10 atoms): 2 s on 4 vCPUs (Intel Xeon).", "phonopy, phonon dispersion from given force constants (10 atoms): 1 s on 4 vCPUs (Intel Xeon).", "Together these used 3.4 vCPU-hours."]}}